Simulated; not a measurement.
{"formula": "C8H16N2O12Se2V2", "space_group": "P-1", "property": "magnetic ground state among collinear orders", "method": {"name": "r²SCAN+rVV10", "program": "dft", "known_error": "On insulators without a U in our tests, it told rightly whether a magnet has a net moment or is an antiferromagnet in 124 of 135, missed measured ordered moments by 0.4 μB on average, and gave an order to 9 of 22 that really have none. Its competing phases and elements may have used one too. Put on one zero, their energies agreed within 0.13 meV per atom in nine of ten, but about one magnetic run in fifty ended in another state."}, "notes": ["The moments are spins alone, and a site's is that within a sphere whose radius is about 0.4 of its atom's shortest bond.", "A label such as O3 counts that element's sites, in the structure's order.", "Without a U, the gap in r²SCAN+rVV10 of a compound with moments on an open d shell can be several times too narrow."], "caution": "Some of these results are doubtful; see the notes after them.", "structure": {"cell": {"a": 6.232, "b": 7.753, "c": 9.117, "alpha": 89.44, "beta": 105.49, "gamma": 105.82}, "sites": [["N", "2i", 0.0977, 0.0277, 0.1654], ["H", "2i", 0.0207, 0.1533, 0.6796], ["H", "2i", 0.0267, 0.7633, 0.0794], ["H", "2i", 0.0708, 0.08, 0.3841], ["H", "2i", 0.1508, 0.8348, 0.8464], ["H", "2i", 0.2196, 0.152, 0.1774], ["H", "2i", 0.2826, 0.967, 0.3792], ["H", "2i", 0.2637, 0.067, 0.9055], ["H", "2i", 0.3245, 0.8861, 0.1287], ["V", "2i", 0.3284, 0.6101, 0.7056], ["C", "2i", 0.108, 0.9752, 0.3247], ["C", "2i", 0.1322, 0.9437, 0.9116], ["C", "2i", 0.1488, 0.8931, 0.0739], ["C", "2i", 0.4762, 0.4025, 0.9712], ["O", "2i", 0.0271, 0.5233, 0.7538], ["O", "2i", 0.2297, 0.4421, 0.5248], ["O", "2i", 0.3216, 0.8009, 0.639], ["O", "2i", 0.3384, 0.3712, 0.277], ["O", "2i", 0.3788, 0.3607, 0.8334], ["O", "2i", 0.4604, 0.7028, 0.9301], ["Se", "2i", 0.2517, 0.5312, 0.3553]], "relaxed_in": "r²SCAN+rVV10", "starting_structure": "a measured one from the Crystallography Open Database"}, "values": {"magnetic_order": "antiferromagnetic", "kind_of_order_is_decided_in_this_method": true, "net_moment_μB_per_formula_unit": 0.0, "site_moments_μB": {"V": [0.68, -0.68], "O3": [0.1, -0.1]}, "list_of_orders": [{"order": "the ground state's order (spins opposed in none of the V–V pairs at 4.67 Å, all at 5.29 Å, all at 5.66 Å and all at 7.21 Å)", "energy_meV_per_magnetic_atom": -2.4}, {"order": "spins opposed in none of the V–V pairs at 4.67 Å, all at 5.29 Å, all at 5.66 Å and none at 7.21 Å", "energy_meV_per_magnetic_atom": -2.4}, {"order": "spins opposed in all of the V–V pairs at 4.67 Å, all at 5.29 Å, all at 5.66 Å and all at 7.21 Å", "energy_meV_per_magnetic_atom": -2.2}, {"order": "spins opposed in all of the V–V pairs at 4.67 Å, all at 5.29 Å, all at 5.66 Å and none at 7.21 Å", "energy_meV_per_magnetic_atom": -2.2}, {"order": "parallel spins", "energy_meV_per_magnetic_atom": 0}]}, "ground_state": {"method": "r²SCAN+rVV10", "program": "dft", "energy_above_hull_meV_per_atom": 217}, "notes_on_the_results": {"notes": ["By their coarse meshes of k-points, the list's energies can be several meV off.", "Spins are parallel out to 4.67 Å, and opposed in all of the V–V pairs at 5.29 Å and in all at 5.66 Å. The spins form (100) layers 2.0 to 3.8 Å apart, two up and two down.", "This is the lowest state found from 17 collinear starts. The list's distances and energies, per V, are from rougher runs with fewer k-points, on the structure relaxed from parallel spins. With the two compared states relaxed and with the full k-points, this state lies 2.4 meV per V below parallel spins. The list leaves out further states, from −1.7 up."]}}